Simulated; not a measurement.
{"material": "amorphous Si₅₇Ca₄₃ oxide", "nominal_atomic_percent": {"Ca": 16.73, "O": 61.09, "Si": 22.18}, "how_its_cells_were_made": "The learned potential PET-MAD-S 1.6 cooled 6 melts of about 99 atoms (starting temperature 3600 to 4100 K) at 78 to 91 K/ps, with its pressure corrected to DFT's, to 45% of their starting temperature, and then to 300 K in a few ps. VASP, in r²SCAN+rVV10 without spin, then relaxed each glass's atoms and volume at 0 K. Springs kept the hot anions from pairing. So fast a quench leaves more disorder than a real glass has, and the composition may really crystallise or unmix.", "cell": "Number 6 of 6. One cell's values scatter about the glass's.", "atoms_in_the_cell": {"Ca": 17, "O": 61, "Si": 22}, "structure": {"method": "A learned potential's quench, last relaxed in r²SCAN+rVV10 by our DFT code.", "cubic_cell_side_angstrom": 11.242, "positions_angstrom": {"Ca": [[4.63, 9.77, 6.87], [9.71, 9.63, 7.39], [9.96, 5.6, 6.38], [7.61, 7.95, 3.75], [0.25, 9.41, 10.87], [3.05, 7.3, 9.11], [7.34, 4.95, 2.19], [1.98, 1.84, 0.05], [10.19, 10.18, 2.57], [6.96, 10.02, 9.29], [1.75, 4.92, 3.94], [2.89, 0.97, 4.19], [6.4, 2.63, 7.36], [9.05, 1.51, 4.18], [10.46, 6.74, 2.14], [8.58, 4.27, 10.28], [5.87, 7.29, 0.47]], "O": [[2.93, 2.3, 2.15], [9.41, 0.98, 2.05], [4.58, 4.69, 6.68], [7.87, 4.32, 6.58], [4.09, 3.64, 0.2], [5.04, 3.96, 9.07], [10.71, 7.96, 6.34], [0.36, 4.16, 7.55], [7.53, 2.36, 9.2], [1.21, 3.43, 9.94], [5.03, 11.15, 2.62], [6.29, 0.41, 7.14], [6.12, 10.28, 4.95], [2.8, 10.02, 2.61], [1.77, 2.9, 4.87], [3.57, 11.13, 0.25], [5.51, 3.07, 2.31], [0.28, 0.79, 4.07], [6.51, 4.84, 11.21], [9.35, 4.37, 1.45], [10.54, 2.51, 5.86], [3.8, 6.17, 4.72], [2.32, 9.25, 9.97], [9.37, 1.89, 10.82], [10.51, 8.36, 9.09], [10.67, 3.29, 3.55], [6.24, 6.27, 5.58], [4.8, 9.01, 1.04], [9.54, 9.15, 0.72], [0.76, 8.51, 1.74], [9.92, 8.33, 3.82], [8.63, 11.16, 5.7], [0.14, 6.27, 4.52], [6.86, 1.29, 3.7], [8.42, 5.8, 4.37], [2.79, 0.56, 9.21], [0.17, 0.24, 0.36], [4.23, 7.41, 7.06], [3.48, 2.52, 7.64], [2.98, 7.37, 2.67], [1.27, 8.67, 4.32], [9.8, 6.74, 10.99], [3.07, 0.1, 6.53], [0.06, 2.6, 1.11], [8.89, 11.16, 9.01], [4.7, 9.93, 9.17], [6.77, 3.84, 4.29], [0.69, 6.14, 9.41], [3.65, 4.88, 2.52], [8.06, 7.12, 1.58], [7.5, 8.18, 10.44], [4.36, 6.13, 10.46], [9.93, 2.31, 8.37], [2.65, 5.03, 8.37], [0.64, 5.02, 1.99], [7.35, 9.3, 7.1], [4.66, 2.23, 4.81], [7.6, 10.06, 2.84], [1.05, 1.49, 7.54], [9.47, 5.76, 8.62], [5.65, 6.61, 2.74]], "Si": [[2.62, 1.11, 7.67], [5.04, 4.67, 10.57], [7.33, 5.05, 5.28], [10.37, 6.81, 9.43], [4.7, 6.22, 6.09], [4.09, 10.27, 1.59], [3.85, 4.04, 7.96], [1.14, 4.63, 8.95], [10.31, 1.33, 0.79], [7.2, 10.68, 6.24], [3.4, 10.44, 9.96], [4.14, 6.34, 3.11], [10.79, 3.86, 1.98], [6.44, 10.93, 3.44], [5.82, 2.57, 3.84], [11.12, 2.58, 7.38], [8.87, 1.48, 9.31], [8.66, 7.91, 0.27], [3.99, 3.43, 1.82], [0.34, 2.31, 4.54], [1.93, 8.63, 2.81], [11.13, 7.84, 4.8]]}}, "density": {"method": "The volume that VASP's r²SCAN+rVV10 gave after the learned potential's quench.", "known_error": "It was 4% from the measured density (root mean square) in 45 oxide glasses and dense films.", "g_per_cm3": 2.66}, "thermal_conductivity": {"method": "Calculated by the harmonic theory of Allen and Feldman, in r²SCAN+rVV10 without spin, by our plane-wave PAW DFT code. That relaxed the cell's atoms again at its volume, to 0.003 eV/Å, and found its force constants by perturbation theory, at 500 eV and Γ. They were interpolated to 4×4×4 wavevectors, with the long-ranged forces of the Born charges. A mode's diffusivity sums its couplings to the others by the heat flux, and we gave that sum's delta function a Gaussian's standard deviation of 1.2 meV, which is four spacings of the lower half of the modes. The modes have Bose–Einstein statistics, and the structure is frozen at every temperature. Anharmonicity, the long free paths of sound waves, any electrons' heat and a film's interfaces are left out.", "known_error": "It usually reads low, and it failed its check on films. For about 55 bulk oxide glasses at room temperature, it gave a median 0.8 of the measured value, and 0.65 to 1.1 for eight in ten. About a quarter of those were measured as diffusivities, which we multiplied by our own heat capacities. For 19 oxide and nitride films the median was 0.8 too, but that range was 0.5 to 1.6, and it predicted the changes between one laboratory's films no better than assuming none. In–Zn and In–Ga–Zn oxides read 0.45 to 0.75, and no oxide of Hf or Zr could be checked. Other temperatures are nearly unchecked, and the cold values can be much lower still, as Si₃N₄'s was at 100 K.", "at_300_k_w_per_m_k": 0.789, "along_x_y_and_z_at_300_k_w_per_m_k": [0.747, 0.73, 0.89], "by_temperature_w_per_m_k": {"100 K": 0.443, "150 K": 0.588, "200 K": 0.681, "250 K": 0.743, "300 K": 0.789, "400 K": 0.849, "500 K": 0.886, "600 K": 0.909}}, "dielectric_response": {"method": "Perturbation theory in r²SCAN+rVV10 by our DFT code, on a shifted 2×2×2 mesh, with the ions' part from the harmonic modes at Γ. One soft mode can dominate that part in a cell.", "known_error": "These weren't themselves checked against measurements. In 356 oxide cells both constants were a median 2% above those of a method in VASP, whose static constant erred by about 25% against measured oxides. That one was 1.6 to 1.8 times too high for five of nine films with much La or Zr, and only 0.4 to 0.6 of the four highest measured constants, those of Nb₂O₅, SrTa₂O₆, LaLuO₃ and a bismuth borate.", "electronic_dielectric_constant": 2.56, "static_dielectric_constant": 8.31, "mean_born_charges_e": {"Ca": 2.34, "O": -1.75, "Si": 3.05}}, "run_times": ["r²SCAN+rVV10 relaxation, perturbation theory with a field and Allen–Feldman sums in our DFT code (100 atoms): 410 s on 16 vCPUs (AMD EPYC)."]}